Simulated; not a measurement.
{"formula": "RhPu2N2", "space_group": "I4/mmm", "property": "magnetic ground state among collinear orders", "method": {"name": "r²SCAN", "program": "dft", "known_error": "On compounds of Ce, Yb and the actinides in our tests, it told rightly whether a magnet has a net moment or is an antiferromagnet in 29 of 41, and gave moments to 30 of 43 that have no magnetic order."}, "notes": ["The moments are spins alone, and a site's is that within a sphere whose radius is about 0.4 of its atom's shortest bond.", "The values with spin–orbit coupling rest on a further run, with no atom moved and the spins started along c. All the others leave it out. A small change in an actinide's spin doesn't show that the coupling matters little.", "A partly filled 5f shell has several states in r²SCAN, and a calculation can end in one that is up to 0.1 eV per atom above the lowest, with another gap and another ranking of the magnetic orders. In our tests, r²SCAN's volumes for metals with moments on plutonium ran from 6% too small to 10% too large.", "The moments on plutonium are the spins alone, without the orbital moment, which opposes the spin and is usually as large or larger. The real moments on plutonium, and their order, may be quite different, and in many such metals they vanish.", "DFT can miss strong correlation in the 5f bands of plutonium, so the real states at the Fermi level may be quite different.", "r²SCAN can give a metal moments that are too large, or that the real one lacks, and can choose the wrong order."], "caution": "Some of these results are doubtful; see the notes after them.", "structure": {"cell": {"a": 3.474, "c": 12.544}, "sites": [["Rh", "2a", 0, 0, 0], ["Pu", "4e", 0, 0, 0.3508], ["N", "4e", 0, 0, 0.1666]], "relaxed_in": "r²SCAN", "starting_structure": "a guess, made by putting other elements into another crystal's structure, and relaxing or resizing it with learned potentials"}, "values": {"magnetic_order": "antiferromagnetic", "kind_of_order_is_decided_in_this_method": true, "net_moment_μB_per_formula_unit": 0.0, "site_moments_μB": {"Pu": [3.87, -3.87], "N": [0.05, -0.05]}, "with_spin_orbit": {"sizes_of_spin_moments_μB": {"Pu": 3.65}}, "without_it_on_the_same_k_points": {"sizes_of_spin_moments_μB": {"Pu": 3.87}}, "list_of_orders": [{"order": "the ground state's order (spins opposed in half of the Pu–Pu pairs at 3.48 Å, half at 3.56 Å, all at 3.67 Å and all at 4.92 Å)", "energy_meV_per_magnetic_atom": -22}, {"order": "Pu opposed to Rh (spins opposed in all of the Pu–Rh pairs at 3.07 Å, none of the Pu–Pu pairs at 3.48 Å, none at 3.56 Å, none at 3.67 Å, all of the Pu–Rh pairs at 4.40 Å and none of the Pu–Pu pairs at 4.92 Å) (0.5 μB on Rh)", "energy_meV_per_magnetic_atom": 0}, {"order": "spins opposed in all of the Pu–Rh pairs at 3.07 Å, none of the Pu–Pu pairs at 3.48 Å, all at 3.56 Å, none at 3.67 Å, none of the Pu–Rh pairs at 4.40 Å and none of the Pu–Pu pairs at 4.92 Å (0.3 μB on Rh)", "energy_meV_per_magnetic_atom": 50}]}, "ground_state": {"method": "r²SCAN", "program": "dft", "energy_above_hull_meV_per_atom": 0}, "notes_on_the_results": {"notes": ["By their coarse meshes of k-points, the list's energies can be several meV off.", "Spins are opposed in half of the Pu–Pu pairs at 3.47 Å and in half at 3.53 Å. The spins form (101) layers 1.0 to 2.3 Å apart, two up and two down. The pairs that N bridges at over 140° are Pu–N–Pu at 4.91 Å (170°), all opposed.", "This is the lowest state found from 11 collinear starts. The list's distances and energies, per Pu, are from rougher runs with fewer k-points, on the structure relaxed from parallel spins. With the two compared states relaxed and with the full k-points, this state lies 31 meV per Pu below the state that parallel spins led to. Some spins of a parallel start turned over by themselves, so there is no relaxed parallel state to compare with. The list leaves out further states, from +62 up.", "In its magnetic order, a distortion strains the crystal by up to 0.6% and shifts atoms by up to 0.01 Å, which is averaged out in the structure that is given."]}}